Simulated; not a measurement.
{"formula": "Ca2NbIr3", "space_group": "P6_3/mmc", "property": "optical response and colour of a metal", "method": {"name": "r²SCAN", "program": "dft", "known_error": "In our tests on 21 metals, its reflectance near 633 nm missed the measured one by 4 percentage points in the median, but by 19 to 28 in copper, TiN and AuAl₂, and in an earlier test by 38 in VN."}, "notes": ["The spectrum is that of independent particles, without local fields or spin–orbit coupling. The free electrons' damping isn't calculated, but taken as 0.1 eV. The transitions between bands are smeared by 0.1 eV, and their lifetimes, which would smooth peaks and dips, are left out.", "A reflectance is a flat surface's at normal incidence, and the colour is that of its mirror reflection in daylight. They and ε are means over polarisations. The film is free-standing and has that mean ε, and the sunlight is AM1.5G. The sphere is far smaller than the wavelength, and a value for a range is a mean over photon energy.", "The lowest plasmon is taken as the first energy at which ε₁ rises through zero with an ε₂ under 2, or under 5 if that zero is sharp. The strongest peak of energy loss can lie far higher. Over 8 eV ε₁ often grazes zero, so the plasmon can be many eV wide, and another zero could have counted. Its energy hasn't been tested against measurement."], "values": {"unscreened_plasma_energy_of_free_electrons_eV": 3.98, "least_unscreened_plasma_energy_over_polarisations_eV": 3.65, "polarisation_of_plasmon_and_onset": "along c", "lowest_plasmon_eV": 12.51, "interband_onset_eV": null, "reflectance_percent": {"450 nm": 52, "550 nm": 54, "633 nm": 56, "650 nm": 56}, "permittivity_at_633_nm": {"ε1": 0.65, "ε2": 24}, "interband_ε2": {"0.5 eV": 50, "0.75 eV": 31, "1 eV": 33, "1.25 eV": 35, "1.5 eV": 27, "2 eV": 23, "3 eV": 17, "5 eV": 8.0}, "colour_CIELAB": {"L*": 79, "a*": 2, "b*": 3, "C*": 3}, "sunlight_absorbed_by_an_opaque_piece_percent": 42, "daylight_through_a_10_nm_film_percent": 22, "width_of_hyperbolic_range_eV": 0.0, "absorption_of_a_small_sphere_in_water_um2_per_um3": {"400 to 700 nm": 13, "700 to 1350 nm": 4.9}, "mean_interband_ε2_from_800_to_2500_nm": 33}, "structure": {"cell": {"a": 5.633, "c": 8.121}, "sites": [["Ca", "4f", "1/3", "2/3", 0.0701], ["Nb", "2a", 0, 0, 0], ["Ir", "6h", 0.8264, 0.6528, 0.25]], "relaxed_in": "r²SCAN", "starting_structure": "a guess, made by putting other elements into another crystal's structure, and relaxing or resizing it with learned potentials"}, "ground_state": {"method": "r²SCAN", "program": "dft", "energy_above_hull_meV_per_atom": 0, "magnetic_order": "none"}, "notes_on_the_results": {"notes": ["The free electrons' plasma energy is 3.98 eV (3.6 across c and 4.6 along c). The plasmon is given for light polarised along c, where the crystal conducts best. That polarisation's ε₁ first rises through zero at 1.35 eV, but with an ε₂ of 25 that is too damped to count as a plasmon. The lowest zero that is sharp, or has little loss, is the plasmon at 12.51 eV.", "For light polarised along c, the ε₂ of the transitions between bands is already over 1 at 0.3 eV, the lowest energy that is looked at, so no onset is given. A clear window, in which it stays under 1 just above the plasmon, is looked for only where the plasmon lies under 5 eV.", "At 633 nm, by axis, ε is −0.36 + 22i across c and 2.7 + 28i along c. Depending on the polarisation, it reflects 55% across c and 58% along c, a contrast of 2 points by the unrounded values.", "The absorption of a small sphere of it in water has no strong, clear peak between 0.5 and 5 eV, but rises to 65 μm² per μm³ by 5 eV. The sphere's plasmon needs ε₁ near −3.5 and a small ε₂.", "From 2.25 eV to 2.90 eV, ε₁ is negative for one polarisation and positive for another, and that is the widest of several such stretches. But to count as hyperbolic it has to be larger in size than ε₂ in both, and no such range is 0.05 eV wide. Within that stretch it comes nearest at 2.69 eV, where ε is 3.1 + 18i across c and −2.9 + 17i along c."]}, "run_times": {"this_property": ["r²SCAN single point with independent-particle optics (12 atoms, 384 k-points, 211 bands, k·p interpolation between the k-points): 2.6 min on 4 vCPUs (AMD EPYC)."]}}